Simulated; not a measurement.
{"formula": "Bi3PtO7", "space_group": "C222_1", "property": "surface energy and work function", "of": {"face": "(1 1 0)", "termination": "2 Bi, with 2 O at 0.70 Å beneath it as cut"}, "method": {"name": "r²SCAN on a slab", "program": "dft", "known_error": "In our r²SCAN tests, work functions were 0.2 eV too low on average and up to 0.7 (37 faces of 16 crystals), and five elements' mean surface energies within 21% of measurement; compounds' are untested."}, "notes": ["The surface stress is rough: in our test on one face of a metal, it went from 0.8 to 1.9 N/m with the mesh and the thickness.", "The slab is bare and stoichiometric. A learned potential (PET-OMat) chose its cut and starting positions, from which r²SCAN relaxed it, with its middle held. A reconstruction may have been missed, and no other thickness was tried.", "The values leave out spin–orbit coupling."], "values": {"surface_energy_J_per_m2": 0.71, "work_function_eV": 4.29, "tensile_surface_stress_averaged_over_directions_N_per_m": 1.1, "outer_atoms_move_out_from_slab_middle_A": {"Bi": -0.23}}, "structure": {"cell": {"a": 7.78, "b": 10.632, "c": 7.522}, "sites": [["Bi", "4a", 0.024, 0, 0], ["Bi", "8c", 0.2353, 0.2652, 0.755], ["Pt", "4a", 0.4988, 0, 0], ["O", "4b", 0, 0.1359, 0.25], ["O", "4b", 0, 0.5662, 0.25], ["O", "4b", 0, 0.858, 0.25], ["O", "8c", 0.1859, 0.3731, 0.03], ["O", "8c", 0.1977, 0.3782, 0.4722]], "relaxed_in": "r²SCAN", "starting_structure": "a calculated one from the Alexandria database", "slab": {"atoms": 44, "thickness_A": 12.6, "surface_cell": {"a": 6.59, "b": 7.52, "gamma": 90.0}}}, "ground_state": {"method": "r²SCAN", "program": "dft", "energy_above_hull_meV_per_atom": 50, "magnetic_order": "none"}, "notes_on_the_results": {"notes": ["The cut breaks 20.2 Bi–O (2.29 to 2.42 Å) bonds per nm², besides 8.1 Bi–O (2.97 Å) contacts, for the two new faces together.", "The remaining notes are on the crystal's structure and ground state.", "The ground state's Fermi level lies about 0.4 eV below a gap of about 0.7 eV, with 2 holes between them for every 22 atoms."]}, "run_times": {"this_property": ["The learned potential PET-OMat, first guess at the structure, which DFT may not use (22 atoms): 10 s on 4 vCPUs (AMD EPYC).", "The learned potential PET-OMat, screening and relaxations of candidate slabs, 5 runs: from 2.0 min (at most 112 atoms, 1 face) to 12 min (at most 112 atoms, 13 faces) on 16 vCPUs (AMD EPYC), summing to 26 min.", "r²SCAN relaxation in a fixed cell, 4 runs (44 atoms, cell with vacuum): from 29 s (25 k-points, 6 steps) to 66 s (36 k-points, 7 steps) on 16 vCPUs (AMD EPYC), summing to 3.2 min.", "r²SCAN single point, 7 runs: from 37 s (22 atoms, 9×9×9 k-mesh) to 5.3 min (44 atoms, 81 k-points, cell with vacuum) on 16 vCPUs, summing to 13 min.", "Together these used 11 vCPU-hours.", "These runs were for 4 cuts of its faces together."]}}